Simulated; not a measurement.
{"property": "binding of a point defect to a dislocation", "host": "InP", "host_structure": "zinc-blende", "dislocation": "perfect 60° dislocation", "burgers_vector": "1/2⟨110⟩, 4.18 Å long", "line": "⟨110⟩", "glide_plane": "{111}", "core": "P core", "form": "glide set, with a 5/7 ring and a single period (rings as seen along the line)", "defect": "As in place of In", "series": ["Substitutes for In, and its vacancy, at the perfect 60° dislocation (P core) in InP, by defect", "As in place of In at the dislocations of InP, by dislocation"], "definition": "The defect's energy in the perfect crystal less that at its best place found at the core, each over the same cell without it, so that a positive value means attraction. The defect is defined by the atoms added and removed, and may take any shape. The main value has the Fermi level 63% of the way up each method's own gap, which is about as near to the middle as the clean cores stay neutral in HSE06, and on each side the charge that HSE06 makes stable there, among those found. The cores' own bands keep their filling.", "cell": "A periodic cell of 576 atoms, 16.7 Å long along the line, has two straight dislocations of opposite sign. Each lies 20 Å from the nearest other, and the cell was strained to cancel its mean stress, except along the line. They were begun undissociated, and the cell is too small for widely split partials. The two cores are chemically unlike, and can carry opposite charges, which shifts each one's electrostatic potential. One dislocation takes the defect.", "method": "Plane-wave PAW DFT in our DFT code, at 0 K, with no vibrations or spin–orbit coupling. Every run has a cutoff of 330 eV (the middle of its fade, and below the program's default for many elements) and Gaussian smearing of 0.01 eV. r²SCAN relaxed the structures, at its own lattice. The values in HSE06 and a dielectric-dependent r²SCAN hybrid (10.3% exact exchange, which is 1/ε∞ in r²SCAN) are single points on those. Each supercell's energy follows our DFT code's search for lower electronic states, magnetic ones included. The reference is a perfect supercell of 576 atoms with the same length along the line. Forces are under 0.02 eV/Å, at the k-point (¼, ¼, ¼). Charged cells have Kumagai and Oba's correction, with r²SCAN's static permittivity (a mean of 12.7), and the two cells are aligned by the potential at the atoms farthest from the cores. A charge counts only where our own test finds its carriers bound to the defect, and not spread through the cell or along a core. A carrier that only a hybrid's own relaxation would trap is missed.", "search": "At the core the learned potential PET-MAD made 57 relaxations, from unlike sites and from random leaps. At each charge of the main search another learned potential relaxed 37 starts. DFT relaxed 28 structures: the lowest of those and some sites picked for their strain or bonding, and at other charges its own lowest and some with a bond opened, and some from forms that were found for like defects or in other cells. The perfect crystal was searched likewise, with 13 in DFT.", "known_errors": "This kind of calculation missed its small check against measurements. In Si, r²SCAN binds neutral O 44% and neutral B 90% more strongly than measured, and neutral Au 53% more weakly, though measurements average over sites. A weaker check of sites, mostly against images of nitride alloys, passed with 9 of 10: in eight cases in GaN, AlN and diamond (four from one experiment) r²SCAN puts the solute on the observed side of the core, as its size alone would, and in GaN it picks the dislocation that gathers more Al, but not the one that gathers more Mg. Binding energies in other hosts, and the charge levels, are unchecked. In 15 repeats, a cell with 1.8 times the atoms changed r²SCAN's binding by 0.025 eV (3%) on average, and by up to 0.08 eV (20%) for a charged dopant in GaAs. In 5, a longer line changed it by 0.016 eV (1%) on average. In 29 random cases, two searches from different seeds, one twice as wide and neither with exchanges of atoms, gave main values within 0.05 eV in 25. For a vacancy and an interstitial in SiC they differed by 0.6 and 0.7 eV (19 and 66%). In 6 cases the energy at some charge differed by over 0.1 eV, so the other charges and the levels are less sure. On 67 bindings in 14 semiconductors, r²SCAN in VASP differed by 0.024 eV (2%) on average, and at most by 0.18 eV (43%), for Cu in InP. That leaves out five in which VASP ended in another spin state, and those in which it gave no value. In 58 tests of r²SCAN, PBEsol and RPBE on small cells, these settings gave forces within 0.5% of those at 600 eV with the default cores.", "doubts": ["A charged defect's binding here includes the electrostatic potential of a charged line, which depends on the distance to the other core, and in a real crystal on its screening."], "charge": {"at_the_core": 2, "in_the_perfect_crystal": 1}, "binding_energy_eV": {"r²SCAN": 1.7, "HSE06": 1.89, "dielectric-dependent r²SCAN hybrid": 1.76}, "agreement": "All find attraction. They span 0.19 eV, or 11% of their mean size.", "by_charge": {"+2": {"r²SCAN at the core": "3 P at 2.34–2.42 Å, 0.0 μB", "r²SCAN in the perfect crystal": "4 P at 2.38 Å, 0.0 μB", "binding_eV": {"r²SCAN": 2.03, "HSE06": 2.12}}, "+1": {"r²SCAN at the core": "4 P at 2.33–2.50 Å, 1.0 μB, and metastable, as freeing carriers to a band gains 0.47 eV", "r²SCAN in the perfect crystal": "4 P at 2.47–2.48 Å, 1.0 μB"}, "0": {"r²SCAN at the core": "4 P at 2.36–2.79 Å, 0.0 μB", "r²SCAN in the perfect crystal": "4 P at 2.55 Å, 0.0 μB", "binding_eV": {"r²SCAN": 0.97, "HSE06": 1.02}}, "−1": {"r²SCAN at the core": "2 P at 2.32–2.37 Å, 1.0 μB, but not stable while the clean core is neutral, so the core itself may hold these carriers", "r²SCAN in the perfect crystal": "3 P at 2.47–2.48 Å, 1.0 μB, and metastable, as freeing carriers to a band gains 0.71 eV"}, "−2": {"r²SCAN at the core": "2 P at 2.31–2.38 Å, 0.0 μB, but not stable while the clean core is neutral, so the core itself may hold these carriers", "r²SCAN in the perfect crystal": "leaves electrons in a band"}}, "charge_levels": {"about": "Transitions between the charges that count, in eV above the perfect crystal's valence edge, so with no shallow, hydrogen-like ones. HSE06 has only the charges that r²SCAN makes stable, or nearly so, in or near its gap, at the core or in the crystal. The core's are given only within the window in which the clean core stays neutral, as judged by the clean array's bands and by opening or forming a bond to trap two carriers, with like trials of one.", "r²SCAN": {"crystal's_gap": 1.03, "in_the_perfect_crystal": {"+2/+1": 0.32, "+1/0": 0.64}, "window": [0.53, 0.89], "at_the_core": "none found", "binding_eV_with_the_Fermi_level_at_the_window's_ends": [1.82, 1.22]}, "HSE06": {"crystal's_gap": 1.36, "in_the_perfect_crystal": {"+2/+1": 0.63, "+1/0": 0.91}, "window": [0.81, 1.2], "at_the_core": "none found", "binding_eV_with_the_Fermi_level_at_the_window's_ends": [1.94, 1.26]}}, "by_place": {"about": "r²SCAN's binding at each unlike place that it relaxed, with the charge 0 there and in the perfect crystal.", "columns": ["x from the core's middle (Å)", "y", "the clean site's volume (% over the crystal's)", "nearest atoms", "binding (eV)"], "rows": [[5.2, -2.2, -2.6, "4 P at 2.36–2.79 Å", 0.97], [-5.6, 1.4, -0.1, "4 P at 2.40–2.84 Å", 0.89], [-2.0, 1.2, -2.5, "4 P at 2.41–2.81 Å", 0.8], [-1.9, -2.4, -4.9, "4 P at 2.36–2.72 Å", 0.77], [1.7, -2.2, -6.5, "4 P at 2.36–2.66 Å", 0.57], [1.5, 4.3, 8.2, "4 P at 2.44–3.03 Å", 0.37], [-1.4, 1.2, -2.5, "3 P at 2.27–2.64 Å", 0.18], [-8.4, 11.4, 0.0, "4 P at 2.50–2.58 Å", 0.03, "between the dislocations"]]}, "structures_in_r²SCAN": {"about": "Of the main states. Atoms are given in Å from the guest, with z along the line, and at the core y normal to {111}. The crystal's nearest neighbours are 2.56 Å apart. A Löwdin charge depends on its basis, and suits only a comparison of the two places.", "clean_core": {"period_ang": 4.18, "in_8.35_ang_of_line": {"rings_of_3_4_5_or_7_atoms": {"5": 2, "7": 6}, "atoms_without_their_four_usual_neighbours": {"P bonded to 2 In and 1 P": 2, "P bonded to 3 In and 1 P": 2}}, "shortest_and_longest_bonds_ang": {"In–P": [2.49, 2.72], "P–P": [2.21, 2.21]}, "least_and_greatest_bond_angle_deg": [83, 136]}, "at_the_core": {"ang_from_the_core's_middle": 2.9, "side": "the extra half-plane's (compressed)", "clean_site's_Voronoi_volume_percent_over_the_crystal's": -6.5, "clean_site's_neighbours": {"P": 4}, "electron's_potential_energy_at_the_clean_site_over_the_far_atoms'_eV": 0.39, "nearest_atoms": "3 P at 2.34–2.42 Å", "ang_off_its_site": 0.11, "host_atoms_that_moved_over_0.3_bonds": 1, "Lowdin_charge_e": 0.23, "moment_added_to_the_cell_muB": 0.0, "charge_correction_eV": 0.22, "atoms": ["As 0.00 0.00 0.00", "P -2.09 -1.02 0.20", "P 1.05 -1.00 1.84", "P 1.04 -0.94 -1.97", "In 3.35 0.02 1.56", "In -3.25 -0.14 -1.86", "In 1.48 3.31 -1.20", "P 2.73 2.49 0.99", "P -2.71 2.37 -1.68", "In -3.28 -0.09 2.34", "In -0.05 -0.07 4.04", "P -0.86 3.18 -2.49", "In -0.05 -0.24 -4.19", "In 3.36 0.04 -2.53", "In -2.24 -3.57 0.09", "In 1.24 -3.55 1.95", "In 1.23 -3.50 -2.15", "P -2.53 2.34 2.68", "P -0.66 2.38 3.86"]}, "in_the_perfect_crystal": {"nearest_atoms": "4 P at 2.47–2.48 Å", "ang_off_its_site": 0.0, "host_atoms_that_moved_over_0.3_bonds": 0, "Lowdin_charge_e": 0.35, "moment_added_to_the_cell_muB": 1.0, "guest's_Hirshfeld_moment_muB": 0.09, "charge_correction_eV": 0.06, "atoms": ["As 0.00 0.00 0.00", "P 0.00 2.47 0.00", "P -2.33 -0.82 0.00", "P 1.17 -0.82 -2.03", "P 1.17 -0.82 2.03", "In -2.38 -3.42 0.00", "In 1.19 -3.42 -2.06", "In 1.19 -3.42 2.07", "In -1.22 3.39 -2.11", "In -1.22 3.39 2.11", "In 3.63 0.02 -2.07", "In 2.44 3.39 0.00", "In -3.60 0.02 2.11", "In -3.60 0.02 -2.11", "In 3.63 0.02 2.07", "In -0.03 0.02 -4.18", "In -0.03 0.02 4.18"]}}, "run_times": ["r²SCAN relaxation of the host alone in the dipole's cell, with a search for lower electronic states, in our DFT code (576 atoms): 53 s on one H200.", "a search of a defect's sites and shapes, with the learned potential PET-MAD, 2 runs (576 atoms): 200 to 232 s each on 16 vCPUs (AMD EPYC, Intel Xeon).", "r²SCAN relaxation of the defect in the dipole's cell, with a search for lower electronic states, in our DFT code, 28 runs (576 atoms): 58 to 424 s each on one H100.", "relaxations with a learned potential, and not DFT, 10 runs (576 atoms): 3 to 10 s each on one shared H100.", "r²SCAN relaxation of the host after the guest has left, in the dipole's cell, with a search for lower electronic states, in our DFT code, 5 runs (576 atoms): 53 to 72 s each on one H100.", "HSE06 single point of the defect in the dipole's cell, with a search for lower electronic states, in our DFT code, 2 runs (576 atoms): 134 to 138 s each on one H100.", "HSE06 single point of the host alone in the dipole's cell, with a search for lower electronic states, in our DFT code (576 atoms): 116 s on one H100.", "r²SCAN relaxation of carriers that the clean core traps, in the dipole's cell, with a search for lower electronic states, in our DFT code (576 atoms): 379 s on one H200.", "HSE06 single point of carriers that the clean core traps, in the dipole's cell, with a search for lower electronic states, in our DFT code (576 atoms): 240 s on one H200.", "r²SCAN relaxation of carriers that the clean core traps, in the dipole's cell, with a search for lower electronic states, in our DFT code, 7 runs (576 atoms): 55 to 415 s each on one H100.", "HSE06 single point of carriers that the clean core traps, in the dipole's cell, with a search for lower electronic states, in our DFT code, 2 runs (576 atoms): 127 to 142 s each on one H100.", "dielectric-dependent r²SCAN hybrid single point of the defect in the dipole's cell, with a search for lower electronic states, in our DFT code (576 atoms): 183 s on one H100.", "dielectric-dependent r²SCAN hybrid single point of the host alone in the dipole's cell, with a search for lower electronic states, in our DFT code (576 atoms): 153 s on one H100.", "r²SCAN relaxation of the host alone in the perfect supercell, with a search for lower electronic states, in our DFT code (576 atoms): 46 s on one H100.", "r²SCAN relaxation of the defect in the perfect supercell, with a search for lower electronic states, in our DFT code, 13 runs (576 atoms): 53 to 323 s each on one H100.", "HSE06 single point of the defect in the perfect supercell, with a search for lower electronic states, in our DFT code, 3 runs (576 atoms): 137 to 148 s each on one H100.", "HSE06 single point of the host alone in the perfect supercell, with a search for lower electronic states, in our DFT code (576 atoms): 111 s on one H200.", "dielectric-dependent r²SCAN hybrid single point of the defect in the perfect supercell, with a search for lower electronic states, in our DFT code (576 atoms): 182 s on one H100.", "dielectric-dependent r²SCAN hybrid single point of the host alone in the perfect supercell, with a search for lower electronic states, in our DFT code (576 atoms): 148 s on one H200."]}